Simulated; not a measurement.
{"formula": "Ag2Zn4Al5", "space_group": "Pbam", "property": "plasma frequency and Fermi velocity", "method": {"name": "r²SCAN", "program": "The DFT code and BoltzTraP2 26.3.1", "known_error": "In our tests on 28 metals, its plasma frequencies missed the measured ones by 13% in the median and were mostly too high, most of all in the magnets Fe and FeSn, at 1.7 and 2.6 times the measured."}, "notes": ["BoltzTraP2 interpolated the bands from 4848 irreducible k-points. The sums over the Fermi surface are at 300 K, without spin–orbit coupling. The plasma frequency is Drude's, unscreened. All electrons are taken to have one mean free path λ, which isn't calculated. Correlations that make electrons heavier are left out."], "values": {"plasma_frequency_eV": 6.67, "rms_fermi_velocity_1e5_m_per_s": 10.1, "resistivity_times_mean_free_path_1e-16_ohm_m2": 12.0, "lowest_plasma_frequency_eV": 5.13, "highest_plasma_frequency_eV": 8.12, "resistivity_times_mean_free_path_along_best_axis_1e-16_ohm_m2": 8.54, "resistivity_times_mean_free_path_along_worst_axis_1e-16_ohm_m2": 18.3}, "structure": {"cell": {"a": 6.129, "b": 14.905, "c": 3.884}, "sites": [["Ag", "4g", 0.0271, 0.2865, 0], ["Zn", "4g", 0.0987, 0.8822, 0], ["Zn", "4g", 0.1975, 0.5466, 0], ["Al", "2b", 0, 0, 0.5], ["Al", "4h", 0.095, 0.4156, 0.5], ["Al", "4h", 0.1956, 0.1765, 0.5]], "relaxed_in": "r²SCAN", "starting_structure": "a calculated one from the Alexandria database"}, "ground_state": {"method": "r²SCAN", "program": "dft", "energy_above_hull_meV_per_atom": 96, "magnetic_order": "none"}, "notes_on_the_results": {"notes": ["The plasma frequency is 8.12 eV along c, 6.41 along a and 5.13 along b, with a root mean square of 6.67. On their own k-mesh, these sums have 0.27 states per eV and atom at the Fermi level.", "The resistivity times λ is 8.54 × 10⁻¹⁶ Ω m² along c, 12.6 along a and 18.3 along b, with a harmonic mean of 12.0."]}, "run_times": {"this_property": ["r²SCAN single point with band energies, 18 runs (22 atoms, 140 k-points): from 16 s (bands at 118 k-points) to 92 s (bands at 808 k-points) on 16 vCPUs, summing to 19 min.", "BoltzTraP2, band interpolation and Boltzmann transport, 5 runs (22 atoms, 15 bands): from 8 s (53 irreducible k-points) to 41 s (1,840 irreducible k-points) on 4 vCPUs (AMD EPYC), summing to 91 s.", "BoltzTraP2, band interpolation and Boltzmann transport (22 atoms, 14 bands, 4,848 irreducible k-points): 83 s on 32 vCPUs (AMD EPYC).", "Together these used 5.8 vCPU-hours."]}}